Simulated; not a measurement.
{"formula": "TaNb14Mo", "space_group": "P4/mmm", "property": "electric field gradients and quadrupole couplings", "method": {"name": "r²SCAN", "program": "dft", "known_error": "In our tests on 74 crystals, 83 quadrupole couplings of various elements lay typically 10% from the measured ones, and within 25% four times in five, though small ones can be far off."}, "notes": ["Spin–orbit coupling is left out, which can move the gradients at and beside Ta. In our tests it moved some heavy elements' by next to nothing, and Bi's in Bi₂Se₃ by over half."], "caution": "Some of these results are doubtful; see the notes after them.", "values": {"sites": null}, "structure": {"cell": {"a": 6.588, "c": 6.582}, "sites": [["Ta", "1a", 0, 0, 0], ["Nb", "1b", 0, 0, 0.5], ["Nb", "1d", 0.5, 0.5, 0.5], ["Nb", "2e", 0, 0.5, 0.5], ["Nb", "2f", 0, 0.5, 0], ["Nb", "8r", 0.253, 0.253, 0.2474], ["Mo", "1c", 0.5, 0.5, 0]], "relaxed_in": "r²SCAN", "starting_structure": "a calculated one from the Alexandria database"}, "ground_state": {"method": "r²SCAN", "program": "dft", "energy_above_hull_meV_per_atom": 12, "magnetic_order": "none"}, "notes_on_the_results": {"notes": ["The gradients are for atoms at rest. Vzz is the tensor's principal value of largest size, in 10²¹ V/m², and η its asymmetry. C_Q is the size of eQVzz/h, for ⁹³Nb, which has spin 9/2 and Q = −320 mb (Stone, IAEA, INDC(NDS)-0833, 2021). A site's number counts its element's sites in the structure's order. None is given as a value, since a gradient at Nb didn't settle.", "At Nb1, Vzz = −1.04 along c and η = 0, so ⁹³Nb has C_Q = 8.04 MHz and its highest NQR line at 1.34 MHz. A coarser mesh of k-points changes it by 25%.", "The gradient at Nb2 didn't settle, since its Vzz of about −0.38 changes by 0.45 on a coarser mesh of k-points.", "At Nb3, Vzz = +0.48 at right angles to c and η = 0.53, so ⁹³Nb has C_Q = 3.70 MHz and its highest NQR line at 0.603 MHz. A coarser mesh of k-points changes it by 9%.", "At Nb4, Vzz = −0.67 at right angles to c and η = 0.24, so ⁹³Nb has C_Q = 5.17 MHz and its highest NQR line at 0.858 MHz. A coarser mesh of k-points changes it by 22%.", "At Nb5, Vzz = −1.33 along its bonds to Mo and Nb and η = 0.56, so ⁹³Nb has C_Q = 10.3 MHz and its highest NQR line at 1.67 MHz. A coarser mesh of k-points changes it by 13%.", "By Löwdin's projections, Nb1's d orbitals hold 4.32 electrons, and dxy + dx²−y² − (dxz + dyz)/2 − dz² is +0.02, with z along the axis of Vzz; Nb4's d orbitals hold 4.35 electrons, and dxy + dx²−y² − (dxz + dyz)/2 − dz² is +0.03, with z along the axis of Vzz; Nb5's d orbitals hold 4.34 electrons, and dxy + dx²−y² − (dxz + dyz)/2 − dz² is +0.03, with z along the axis of Vzz. These counts move charge from anions to cations, so they compare only between sites with like neighbours, and to about 0.03 electron. A positive imbalance makes Vzz more positive, but uneven p orbitals, which aren't counted, often outweigh it.", "Vzz at other sites: Ta +0.04, Mo +0.47. Vzz at Ta and Mo is unsure, since it changes much with the k-points.", "At another element's site that isn't called unsure, a coarser mesh of k-points may change the gradient by up to a quarter, or by 0.04 × 10²¹ V/m² where it is small."]}, "run_times": {"this_property": ["r²SCAN single point with electric field gradients (16 atoms, 640 k-points): 15 s on 16 vCPUs (AMD EPYC).", "r²SCAN single point with electric field gradients (16 atoms, 320 k-points): 28 s on 4 vCPUs (AMD EPYC).", "r²SCAN single point (16 atoms, 686 k-points): 21 s on 16 vCPUs (AMD EPYC).", "Together these used 11 vCPU-minutes."]}}